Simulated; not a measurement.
{"film": "amorphous In–Ga–Zn oxide (In:Ga:Zn = 2:3:1)", "defect": "one added H", "method": "Plane-wave PAW DFT in VASP 6.6.1, with the potentials In_d, Ga_d_GW, Zn, O and H, at 450 eV, in a periodic amorphous cell of about 72 metal atoms, made self-consistent at the one k-point (¼, ¼, ¼). Each run begins with a rough one in PBEsol, which in a charged cell gives a BRMIX warning, as it starts from neutral atoms. Every run is a single point at a structure that r²SCAN relaxed in our DFT code, in a cell that a learned potential had quenched. A defect's structure is a minimum from a search about one site. It needn't be the lowest there, nor its charge the stable one. The cell has one defect for about 100 O, and a uniform background cancels any charge. Its O are matched to the perfect film's by the least movement, which also names any vacant site, and a distance from the defect is from the nearest of that site and its H. r²SCAN and LAK are meta-GGAs, and HSE06 is a screened hybrid. A shift is a core electron's binding energy, as XPS sees it, less its element's mean in the perfect cell. An initial-state shift has no hole, and is that of the depth of r²SCAN's 1s level, for the metals too. A shift with the hole comes from the cost in total energy of taking an electron from one atom's O 1s, In 3d, Ga 2p or Zn 2p shell and out of the cell, while the valence electrons relax, without spin, and the atoms and the other core electrons are held. That cost less the 1s level's depth is set against its mean over eight O, or two atoms of that metal, drawn at random from the perfect cell, and the difference is added to the initial-state shift. A defect's cell is aligned with the perfect one on the levels of the half of the atoms that lie furthest from the defect. The atoms described are any hydroxyl's O, the nearest metal to any H on metal and, where electrons are trapped, the nearby metal or pair of metals whose spheres gain most s electrons in r²SCAN. Beside an H, those must also match the metals that hold the electrons in our DFT code. If that leaves no O or no metal, the most changed one is added, which is that within 4 Å whose 1s level the defect moves most, up or down. In, Ga and Zn count as bonded to O within 2.65, 2.35 and 2.5 Å, and to H within 2.45, 2.2 and 2.25, and H to O within 1.3.", "film's_making": "The film is modelled by 8 cubic, periodic and stoichiometric cells of 174 atoms, with no surface and no hydrogen of their own. A learned potential cooled each from a melt, at 10 K/ps from 1,900 to 700 K, at no pressure. r²SCAN relaxed the cells to zero pressure, though a cube keeps a shear stress of about 1 GPa, and aged them: it put a vacancy (neutral, and +2) or a proton at each O, or a hydride beside each metal atom, relaxed, undid that and relaxed again, and kept any form that was over 0.04 eV lower with no O–O or metal–metal bond. A wider search can still find lower ones. A sputtered or ALD film isn't made so, and its structure may differ.", "known_errors": "An initial-state shift can have the wrong sign beside a defect: in our first 450 or so defects, r²SCAN's hole added 0.4 to 1.0 eV at a hydroxyl, and took 0.3 to 1.0 eV from a metal with trapped electrons, 0.2 ± 0.1 from a hydride's metal and 0.1 ± 0.2 from an O beside a vacancy. Beside a charged defect that was alone, with no free carriers, the shifts would be roughly 0.2 eV higher for each positive charge and lower for each negative one, which can be 100% of them, and that isn't added. The few drawn atoms leave the zero of the shifts with a hole unsure by about 0.04 eV, or 8% of a shift of 0.5 eV. In five defects' cells, a cutoff of 600 eV or four k-points moved r²SCAN's shifts by at most 0.01 eV, or 2% of their mean size. Between gases, such shifts were within about 5% of those of PySCF with all electrons, though each metal had only two or three gases. No larger cell was tried, and no second code has repeated a film.", "lab_check": "Against hydroxyls' measured O 1s shifts in eight crystalline hydroxides and oxyhydroxides, r²SCAN's were 14% (0.16 eV) off on average, mostly too small, which passes our bar of 25%. LAK's and HSE06's were 12% off. In amorphous InGaZnO₄, ZnGa₂O₄ and ZnAl₂O₄, seven separations of O 1s from a metal's line, less the same in that metal's own oxide, were 92% (0.23 eV) off in r²SCAN, which misses that bar, though the sources themselves scatter by 0.1 to 0.3 eV. The shifts of metal–metal bonds in GaSe and InSe had the right sign and were 33% too small, but are too few for a test. No shift at a vacancy or a hydride was checked.", "series": "XPS shifts: added H atoms in amorphous In–Ga–Zn oxide (In:Ga:Zn = 2:3:1)", "cell": {"name": "cell 7, site 124", "atoms_with_no_defect": "In24 Ga36 Zn12 O102", "side_Å": 12.98, "film's_density_g/cm³": 5.81}, "charge": "+1", "hydrogen_is": "a hydroxyl", "atoms_within_4_Å_of_the_defect_or_described_below,_by_their_numbers_in_this_cell,_xyz_in_Å": "H 174: 0.00 0.00 0.00; O 92: 0.72 -0.53 -0.39; O 106: -1.63 0.47 1.21; Ga 53: 0.84 -1.98 0.81; Zn 63: -0.04 0.62 2.44; In 4: 0.92 0.42 -2.38; O 115: -0.84 2.18 -1.23; O 169: 0.46 -1.20 2.36; Ga 30: -2.81 -0.78 0.47; O 116: -0.89 -0.50 -2.81; O 83: 1.33 1.91 2.05; In 1: -2.01 2.46 0.49; Zn 65: -2.05 1.01 -2.29; O 121: -0.18 -3.47 0.60; O 110: -3.39 0.41 -0.91; O 89: 2.00 2.23 -1.90; O 164: -2.84 -2.15 -1.06; In 20: -1.34 -2.51 -2.54; O 86: 2.58 -2.59 1.09; O 132: 3.88 -0.37 -0.69", "atoms": [{"line": "O 1s of atom 92", "is": "a hydroxyl's O", "neighbours_(and_how_many_O_each_metal_has)": "Ga at 1.88 Å (4 O), In at 2.22 Å (5 O); H at 0.978 Å", "from_the_defect_Å": 0.98, "in_the_perfect_film": "Ga at 1.84 Å (4 O), Ga at 2.06 Å (5 O), In at 2.08 Å (4 O)", "moved_from_there_Å": 1.05, "initial-state_shift_in_r²SCAN_eV": 0.96, "of_which_the_change_from_the_perfect_film_eV": 1.1, "shift_with_the_hole_eV": {"r²SCAN": 1.75, "LAK": 1.9, "HSE06": 1.79}}, {"line": "Ga 2p of atom 53", "is": "the most changed metal within 4 Å", "neighbours": "O at 1.77, 1.83, 1.86 and 1.88 Å; nearest metal Ga at 3.03 Å", "from_the_defect_Å": 2.3, "in_the_perfect_film": "O at 1.77, 1.83, 1.84 and 1.87 Å; nearest metal Ga at 2.76 Å", "moved_from_there_Å": 0.12, "initial-state_shift_in_r²SCAN_eV": 0.02, "of_which_the_change_from_the_perfect_film_eV": 0.41, "shift_with_the_hole_eV": {"r²SCAN": 0.09, "LAK": 0.07, "HSE06": 0.12}}], "other_atoms_within_4_Å": {"columns": "the atom (and its neighbours), its distance from the defect in Å, its initial-state shift in r²SCAN, and the change in that from the perfect film, in eV", "rows": ["O 106 (InGaZn) 2.08 0.09 0.28", "Zn 63 (4 O) 2.52 -0.04 0.03", "In 4 (5 O, was 4 O) 2.59 0.36 0.07", "O 115 (InGaZn) 2.64 0.20 0.09", "O 169 (GaZn2) 2.69 -0.72 0.10", "Ga 30 (5 O) 2.96 0.62 0.07", "O 116 (In2Zn) 2.99 -0.28 -0.15", "O 83 (Ga2Zn) 3.11 0.27 -0.02", "In 1 (5 O) 3.22 0.35 0.16", "Zn 65 (4 O) 3.23 0.07 0.06", "O 121 (InGa2) 3.52 0.30 0.11", "O 110 (In2GaZn) 3.54 0.11 0.15", "O 89 (InGa2Zn) 3.55 0.10 -0.14", "O 164 (In3Ga) 3.71 0.33 0.04", "In 20 (5 O) 3.81 0.18 -0.09", "O 86 (InGa2) 3.81 0.62 0.65", "O 132 (Ga3) 3.96 0.91 0.46"]}, "initial-state_shifts_in_r²SCAN_of_the_cell's_101_O_other_than_a_hydroxyl's": {"mean_change_from_the_perfect_film_of_the_11_within_4_Å_eV": 0.14, "greatest_eV": {"here": 1.1, "at_the_same_sites_in_the_perfect_film": 0.7}, "number_over_+0.8_eV": {"here": 3, "at_the_same_sites_in_the_perfect_film": 0}}, "rough_addition_to_the_shifts_beside_the_defect_if_it_were_alone,_with_no_background_or_free_carriers,_as_a_point_charge_in_the_film's_calculated_static_permittivity_eV": 0.2, "mean_seconds_for_one_hole_on_16_vCPUs,_with_the_last_two_starting_from_r²SCAN's_orbitals": {"the start in PBEsol": 248, "r²SCAN": 368, "LAK": 486, "HSE06": 2442}, "run_times": ["r²SCAN ground state, with core levels and field gradients, in VASP, 2 runs (174 to 175 atoms): 535 to 748 s each on 16 vCPUs (AMD EPYC, Intel Xeon).", "single points with a core hole in r²SCAN, then LAK, then HSE06, in VASP, 2 runs (175 atoms): 3,527 to 3,562 s each on 16 vCPUs (AMD EPYC, Intel Xeon).", "LAK ground state, with core levels and field gradients, in VASP (175 atoms): 772 s on 16 vCPUs (Intel Xeon).", "HSE06 ground state, with core levels and field gradients, in VASP (175 atoms): 3,613 s on 16 vCPUs (AMD EPYC)."]}